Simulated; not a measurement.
{"formula": "TlCuCl2F", "space_group": "I4/mcm", "property": "band gap", "method": {"name": "HSE06, without phonons or spin–orbit coupling, but for the values that name the coupling", "program": "dft", "known_error": "In our tests on 44 magnetic insulators of 3d metals, HSE06 missed the measured gap, mostly an edge of absorption, by 0.7 eV on average, and was usually too wide."}, "notes": ["Whether the gap is direct is judged in the zone of the magnetic cell, which is twice as large as the crystal's primitive cell and folds its bands.", "That is with the moments along c, and is only an estimate, since a magnet's band edges may be other states in the two methods.", "The remaining notes are on the crystal's structure and ground state.", "r²SCAN binds monovalent Cu in halides too weakly against divalent Cu and the metal, by 0.3 to 0.5 eV for each Cu atom in our tests against measurement. So it makes the real CuCl, CuBr and CuI unstable, and halides with less Cu too stable.", "r²SCAN can choose the wrong magnetic order, or give one to a crystal that really has none."], "structure": {"cell": {"a": 7.415, "c": 7.683}, "sites": [["Tl", "4a", 0, 0, 0.25], ["Cu", "4d", 0, 0.5, 0], ["Cl", "8h", 0.2148, 0.7148, 0], ["F", "4b", 0, 0.5, 0.25]], "relaxed_in": "r²SCAN", "starting_structure": "a calculated one, made by putting other elements into a structure from the Materials Project or the Crystallography Open Database and relaxing it with the learned potential PET-OMat"}, "values": {"band_gap_eV": 2.18, "gap_type": "indirect, but nearly direct", "least_direct_gap_eV": 2.21, "band_gap_with_spin_orbit_eV": 2.17, "sizes_of_the_largest_moments_within_atomic_spheres_μB": {"Cu": 0.74}}, "ground_state": {"method": "r²SCAN", "program": "dft", "energy_above_hull_meV_per_atom": 9, "band_gap_eV": 0.64, "band_gap_with_spin_orbit_eV": 0.63, "magnetic_order": "antiferromagnetic"}, "notes_on_the_results": {"notes": ["The gap with spin–orbit coupling is HSE06's, less the 0.01 eV that the coupling takes from the gap in r²SCAN on this structure."]}, "run_times": {"this_property": ["HSE06 single point with band energies (20 atoms, 3×3×3 k-mesh, bands at 6 k-points, spin-polarised): 84 s on 16 vCPUs (Intel Xeon)."]}}